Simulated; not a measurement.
{"defect": "a vacancy of O", "place": "3.6 Å into the amorphous SiO₂ from interface 1, the metal face, (0001), of Al₀.₂₅Ga₀.₇₅N under SiO₂", "stack": "SiO₂ on the polar faces of Al₀.₂₅Ga₀.₇₅N", "series": ["the O vacancy in a stack of SiO₂ on the polar faces of Al₀.₂₅Ga₀.₇₅N, by its depth at interface 1, the metal face, (0001), of Al₀.₂₅Ga₀.₇₅N under SiO₂"], "model": "The clean cell has 266 atoms and is 11.5 × 11.5 Å in the plane. It repeats 12 Å of Al₀.₂₅Ga₀.₇₅N and 13 Å of amorphous SiO₂, with no vacuum. In the plane the Al₀.₂₅Ga₀.₇₅N has r²SCAN's lattice constant of GaN (a = 3.184 Å). About a quarter of each plane's cations are Al, at random, but its band edges are an ordered alloy's. The film is one small, fully bonded network of about 2.3 g/cm³, which stands in for the glass. Interface 1 has nine Ga–O and three Al–O bonds to the film. Interface 2 has seven N–Si and four N–Ga bonds to the film, with four Ga atoms in the film beside it. Both faces' bonding was chosen by counting electrons, to fill every bond and to offset the crystal's polarisation. The cell has one threefold Al atom and three threefold O atoms. The cell began with the bonds of a model of SiO₂ on the polar faces of GaN. That is one of 48 networks that were annealed by switching bonds under a model of springs, with six H atoms on chosen sorts of site. The learned potential PET-MAD relaxed the lowest, and r²SCAN chose among eight for a low energy, a clean gap, a small field in the channel and a usual density. The cell was aged until 47 anneals and pushes with PET-MAD proposed nothing that r²SCAN put 0.01 eV lower. r²SCAN then relaxed its atoms and its period. A real interface has many local structures, and this is only one.", "method": "Plane-wave PAW DFT in our DFT code, with waves that fade out about a cutoff of 510 eV and end at 561, the one k-point (¼, ¼, ¼) and 0.01 eV of Gaussian smearing. The meta-GGA r²SCAN and the screened hybrid HSE06 each relaxed all the atoms, at a fixed lattice. The learned potential PET-MAD, which knows no charge, relaxed 48 starts near this site and proposed 14 forms. Rough neutral single points, and then the relaxed states' orbitals, suggested which charges could be stable with the Fermi level between about -1.0 and 5.3 eV on HSE06's scale below. No charge past ±4 was tried, nor past ±2 in a cell that differs from the clean one only by an O atom or an added H. r²SCAN relaxed the likeliest forms, and some that were built by rule, with the charge +2, +1 or 0. In each charge that it held, it also relaxed any new form among the lowest two that another learned potential found from those forms and 32 or more distortions. That search had two rounds, whose starts and forms are counted together, repeats included. The second had more and other distortions, and handed up to twice as many forms to r²SCAN. HSE06 relaxed the lowest of them and further starts, with the charge +2, +1 or 0. Each charge's lowest state was then solved again, in every functional, with a free spin and a search for lower electronic states. A charge counts only if it stays at the defect. Its periodic images are removed by this study's own solution of Komsa and Pasquarello's model, with a Gaussian charge and a fitted dipole between layers of calculated permittivity, lined up at the far atoms. As a check, HSE06 relaxed each state again in a cell of twice the area, without that search. A layer's band edges are calculated apart, in the same functional on a k-mesh, and lined up by the potential at its inner atoms. They are the bulk material's, and lack a thin layer's confinement, though a monolayer's are those of the lone sheet. A crystal's have r²SCAN's shift from spin–orbit coupling, which nothing else has, and a glass's lie in the tails of its bands. No energy has vibrations or temperature.", "known_errors": "Against 10 measured levels of dangling bonds at Si and SiC under SiO₂, HSE06 was 0.58 eV off on average (28% of the gap). That failed our check, as it did no better between like cases than predicting no change. On Si its +1/0 levels were on average 0.31 eV too low (28%), and its 0/−1 levels 0.13 eV too high (12%). On SiC those of a C adatom over a second-layer C, which may not be the measured centre, were 2.01 eV too high (62%). On the hollow site, which was tried afterwards, its +1/0 level was 0.43 eV too low (13%), and its 0/−1 level 0.92 eV too high (28%). Against 46 measured levels of main-group defects in bulk crystals, placed in the middle of such stacks' channels, HSE06 gave a value for 43, and was 0.13 eV off on average (7% of the gap). That missed our marks, but beat predicting no change between like cases. Against 24 measured levels of transition metals placed likewise, HSE06 was 0.18 eV off on average (13% of the gap). That passed our check. Against 9 measured levels in insulators, which are less surely assigned, HSE06 gave a value for 7, and was 0.54 eV off on average (8% of the insulator's calculated gap), mostly too low. That missed our marks, but beat predicting no change between like cases. Against 36 measured valence offsets at insulators, HSE06 was 0.73 eV off on average (36% of their size), mostly too low. That missed our marks, but beat predicting no change between like cases. HSE06's isotropic hyperfine couplings were a median of 22% from 9 measured ones. That missed our marks, but beat predicting no change between like cases. This stack's HSE06 barrier for holes from Al₀.₂₅Ga₀.₇₅N into amorphous SiO₂, at its (0001) face, is 2.27 eV (70%) under one laboratory's measurement. A 4×4 k-mesh moved r²SCAN's formation energies of seven defects by up to 0.03 eV (about 1%) in a stack on Si that is 12 Å wide, and a Si vacancy's by 0.18 eV (about 5%) in one of 11 Å. The search for forms had one round unless the method says two, and it can miss a lower one, above all in a glass. After one round, a harder search put some charge over 0.1 eV lower in r²SCAN in 18 of 70 random defects, by 0.55 eV on average (19% of those formation energies) and up to 1.3. After two, a third round did so in 8 of 50 others, by 0.47 eV on average (23% of those formation energies) and up to 1.0. A state with fewer than two unpaired electrons had our DFT code's light search for lower electronic states, and its standard one lowered none of 180 such states. In 139 defects, VASP's r²SCAN levels on the same structures differed by 0.02 eV on average (0.8% of the first layer's HSE06 gap).", "notes": ["The defect may have further levels in its own layer's wider gap, since a charge whose orbital lies in the bands of Al₀.₂₅Ga₀.₇₅N can't be kept on it here."], "conventions": "Edges, levels and orbitals count from each functional's own valence edge of Al₀.₂₅Ga₀.₇₅N, where that layer comes nearest to the defect. A formation energy has the Fermi level there, and exchanges atoms with O₂ molecules. Atoms keep their numbers in the clean stack. The near atoms' places count from the defect's centre, with z across the layers. Each is at its periodic image nearest that, so a bond may cross the cell's edge. An IAO charge is an atom's charge in our DFT code's intrinsic atomic orbitals. A distortion includes any shift of whole layers against each other, which so small a cell can exaggerate.", "the_site_in_the_clean_stack_in_HSE06": {"atoms": [{"atom": "O233", "bonds_angstrom": ["Si 1.648", "Si 1.655"], "bond_angles_degrees": [148.0], "iao_charge": -0.9}], "distances_between_its_neighbours_angstrom": [3.17]}, "band_edges_eV": {"HSE06": {"Al₀.₂₅Ga₀.₇₅N": {"valence": 0.0, "conduction": 3.72}, "amorphous SiO₂": {"valence": -1.01, "conduction": 6.46}}, "HISS": {"Al₀.₂₅Ga₀.₇₅N": {"valence": 0.0, "conduction": 4.6}, "amorphous SiO₂": {"valence": -1.26, "conduction": 7.28}}, "TASK": {"Al₀.₂₅Ga₀.₇₅N": {"valence": 0.0, "conduction": 3.68}, "amorphous SiO₂": {"valence": -0.91, "conduction": 7.59}}, "r²SCAN": {"Al₀.₂₅Ga₀.₇₅N": {"valence": 0.0, "conduction": 2.9}, "amorphous SiO₂": {"valence": -0.74, "conduction": 5.62}}, "G₀W₀ from HSE06, in the bulk crystal, on HSE06's scale, with no like correction to the defect's levels": {"known_error": "G₀W₀'s edges aren't shown to be better than the hybrids'. It has no vertex terms or vibrations, its gap of Si is 1.41 eV, or 26% over the 1.12 measured at room temperature, and a start from r²SCAN made seven crystals' gaps 6 to 15% narrower.", "Al₀.₂₅Ga₀.₇₅N": {"valence": -0.83, "conduction": 3.65}}}, "lowest held charges as the Fermi level rises through the gap of Al₀.₂₅Ga₀.₇₅N": {"HSE06": ["+2", "+1", "0"], "HISS": ["+2", "+1", "0"], "TASK": ["+2", "+1", "0"], "r²SCAN": ["+2", "+1", "0"]}, "charge_transition_levels": [{"charges": "+2/+1", "eV": {"HSE06": 2.52, "HISS": 2.99, "TASK": 2.15, "r²SCAN": 1.88}, "against Al₀.₂₅Ga₀.₇₅N": {"in the gap": ["HSE06", "HISS", "TASK", "r²SCAN"]}, "in_HSE06": {"both_charges_can_be_the_lowest": true, "mass_weighted_distortion_angstrom_root_u": 3.7, "from the edges of Al₀.₂₅Ga₀.₇₅N, eV": {"over_valence": 2.52, "under_conduction": 1.2}, "from the edges of amorphous SiO₂, eV": {"over_valence": 3.54, "under_conduction": 3.94}, "at the fixed atoms of charge +1": {"vertical_level_eV": 0.54, "relaxation_energy_eV": 1.99}, "eV in a cell of twice the area": 2.56}}, {"charges": "+1/0", "eV": {"HSE06": 3.02, "HISS": 3.87, "TASK": 2.27, "r²SCAN": 2.45}, "against Al₀.₂₅Ga₀.₇₅N": {"in the gap": ["HSE06", "HISS", "TASK", "r²SCAN"]}, "in_HSE06": {"both_charges_can_be_the_lowest": true, "mass_weighted_distortion_angstrom_root_u": 19.9, "note": "The two charges differ in their bonds, so the distortion and any relaxation energy include that rebonding, which may have a barrier.", "from the edges of Al₀.₂₅Ga₀.₇₅N, eV": {"over_valence": 3.02, "under_conduction": 0.7}, "from the edges of amorphous SiO₂, eV": {"over_valence": 4.03, "under_conduction": 3.44}, "at the fixed atoms of charge 0": {"vertical_level_eV": -0.12, "relaxation_energy_eV": 3.14}, "eV in a cell of twice the area": 2.88}}], "U = E(q+1) + E(q−1) − 2E(q), in eV, by q": {"+1": {"HSE06": 0.49, "HISS": 0.87, "TASK": 0.11, "r²SCAN": 0.57}}, "charge_states": [{"charge": "+2", "formation_energy_eV": {"HSE06": 0.61, "HISS": -0.23, "r²SCAN": 2.01}, "in_HSE06": {"net_spin_moment_mu_B": 0, "atoms": [{"atom": "Si180", "bonds_angstrom": {"O214": 1.598, "O262": 1.603, "O225": 1.647, "O245": 1.773}, "bond_angles_degrees": [84.3, 104.7, 109.0, 111.1, 116.7, 130.7], "iao_charge": 1.84, "iao_charge_in_the_clean_stack": 1.82}, {"atom": "Si182", "bonds_angstrom": {"O260": 1.533, "O239": 1.549, "O254": 1.563}, "bond_angles_degrees": [119.3, 119.4, 121.2], "iao_charge": 1.91, "iao_charge_in_the_clean_stack": 1.82}, {"atom": "Ga140", "bonds_angstrom": {"N127": 1.884, "N124": 1.884, "N128": 1.885}, "bond_angles_degrees": [116.9, 117.9, 118.0], "iao_charge": 0.97, "iao_charge_in_the_clean_stack": 0.97}, {"atom": "O151", "bonds_angstrom": {"Si191": 1.558, "Ga137": 1.887}, "bond_angles_degrees": [161.9], "iao_charge": -0.85, "iao_charge_in_the_clean_stack": -0.82}, {"atom": "Ga142", "bonds_angstrom": {"N135": 1.881, "N121": 1.888, "N126": 1.897}, "bond_angles_degrees": [115.7, 118.0, 118.1], "iao_charge": 1.0, "iao_charge_in_the_clean_stack": 0.99}, {"atom": "O154", "bonds_angstrom": {"Si178": 1.613, "Al144": 1.777}, "bond_angles_degrees": [149.1], "iao_charge": -0.93, "iao_charge_in_the_clean_stack": -0.86}], "distances_across_the_defect_angstrom": {"Si180–Si182": 5.4}, "new_bonds_angstrom": {"Si180–O245": 1.77}, "broken_bonds_angstrom": {"Ga140–O151": 3.2, "Ga142–O154": 3.13}, "largest_move_of_a_host_atom_angstrom": {"within 5 Å": 1.53, "beyond": 1.01}, "localised_orbitals": [{"eV": 4.3, "spin": "both", "filling": 0.0, "share_on_the_near_atoms": 0.64, "largest_shares": {"Si182": 0.3, "O254": 0.08, "O260": 0.08, "O239": 0.07}}, {"eV": 5.08, "spin": "both", "filling": 0.0, "share_on_the_near_atoms": 0.79, "largest_shares": {"Si182": 0.44, "O260": 0.11, "O254": 0.1, "O239": 0.09}}], "included_correction_for_periodic_images_eV": 0.63, "near_atoms_angstrom": {"O250": [-2.17, 0.29, 0.12], "Si182": [1.63, 1.66, 0.4], "O239": [1.62, 0.77, 1.67], "O260": [2.01, 1.05, -0.95], "O247": [0.56, -0.42, -2.48], "O232": [-0.82, 0.44, 2.41], "O242": [2.09, -1.49, -0.5], "Si184": [-2.05, -0.28, 1.61], "Si201": [1.97, -0.45, -1.73], "Si177": [0.69, 0.17, 2.89], "O262": [-1.84, -1.91, 1.46], "Si180": [-1.21, -2.93, 0.4], "O225": [-1.75, -2.54, -1.11], "O256": [0.9, -1.41, 2.89], "O214": [0.27, -3.22, 0.94], "O254": [1.33, 3.19, 0.54], "O229": [-2.9, 0.42, -2.44], "Si191": [-3.01, -3.62, -1.22], "O245": [-2.1, -4.45, 0.13], "N128": [-1.47, -0.57, -4.94], "Ga140": [-1.9, -2.39, -4.68], "Si178": [-4.39, 3.52, -0.99], "O151": [-3.34, -4.32, -2.57], "N127": [-0.54, -3.67, -4.94], "O154": [-4.55, 3.64, -2.59], "Al144": [-3.79, 3.69, -4.2], "N124": [-3.68, -2.9, -5.03], "N135": [2.95, 4.0, -4.93], "Ga137": [-4.02, -4.66, -4.3], "Ga142": [4.74, 4.49, -4.65], "N126": [-5.45, 3.15, -5.02], "N121": [5.66, -5.17, -4.95]}}, "change of HSE06's formation energy in a cell of twice the area, eV": 0.11, "higher_forms_without_the_electronic_search": {"HSE06": [{"eV_higher": 0.05, "net_spin_moment_mu_B": 0, "new_bonds_angstrom": {"Si180–O245": 1.75, "Si182–O232": 1.87}, "broken_bonds_angstrom": {"Ga140–O151": 3.25, "Ga142–O154": 3.12}}], "r²SCAN": [{"eV_higher": 0.14, "net_spin_moment_mu_B": 0, "new_bonds_angstrom": {"Si180–O245": 1.78, "Si182–O235": 1.84}, "broken_bonds_angstrom": {"Ga140–O151": 3.21, "Ga142–O154": 3.2}}, {"eV_higher": 0.5, "net_spin_moment_mu_B": 0, "broken_bonds_angstrom": {"Ga140–O151": 3.2, "Ga142–O154": 3.23}}, {"eV_higher": 0.55, "net_spin_moment_mu_B": 0, "new_bonds_angstrom": {"Si182–O235": 1.82}, "broken_bonds_angstrom": {"Ga140–O151": 3.33, "Ga142–O154": 3.24}}]}}, {"charge": "+1", "formation_energy_eV": {"HSE06": 3.13, "HISS": 2.76, "r²SCAN": 3.89}, "in_HSE06": {"net_spin_moment_mu_B": 1, "atoms": [{"atom": "Si180", "bonds_angstrom": {"O214": 1.593, "O262": 1.601, "O225": 1.649, "O245": 1.786}, "bond_angles_degrees": [84.0, 105.8, 109.8, 111.3, 115.1, 129.8], "iao_charge": 1.83, "iao_charge_in_the_clean_stack": 1.82}, {"atom": "Si182", "bonds_angstrom": {"O260": 1.614, "O254": 1.631, "O239": 1.636}, "bond_angles_degrees": [105.1, 107.5, 110.6], "iao_charge": 1.39, "iao_charge_in_the_clean_stack": 1.82}, {"atom": "Ga140", "bonds_angstrom": {"N127": 1.885, "N128": 1.885, "N124": 1.887}, "bond_angles_degrees": [116.9, 117.4, 117.8], "iao_charge": 0.97, "iao_charge_in_the_clean_stack": 0.97}, {"atom": "O151", "bonds_angstrom": {"Si191": 1.562, "Ga137": 1.878}, "bond_angles_degrees": [162.1], "iao_charge": -0.85, "iao_charge_in_the_clean_stack": -0.82}, {"atom": "Ga142", "bonds_angstrom": {"N135": 1.881, "N121": 1.891, "N126": 1.901}, "bond_angles_degrees": [115.4, 117.8, 117.9], "iao_charge": 1.0, "iao_charge_in_the_clean_stack": 0.99}, {"atom": "O154", "bonds_angstrom": {"Si178": 1.62, "Al144": 1.773}, "bond_angles_degrees": [148.2], "iao_charge": -0.93, "iao_charge_in_the_clean_stack": -0.86}], "distances_across_the_defect_angstrom": {"Si180–Si182": 5.12}, "new_bonds_angstrom": {"Si180–O245": 1.79}, "broken_bonds_angstrom": {"Ga140–O151": 3.19, "Ga142–O154": 3.1}, "largest_move_of_a_host_atom_angstrom": {"within 5 Å": 1.52, "beyond": 1.01}, "hirshfeld_spins": {"Si182": 0.66}, "hyperfine_couplings_MHz": [{"atom": "Si182", "isotope": "Si-29", "isotropic": -1114.6, "principal_values": [-1235.5, -1054.4, -1053.8]}, {"atom": "O254", "isotope": "O-17", "isotropic": -94.3, "principal_values": [-110.1, -86.9, -86.0]}, {"atom": "O260", "isotope": "O-17", "isotropic": -40.8, "principal_values": [-69.0, -27.3, -26.1]}, {"atom": "O239", "isotope": "O-17", "isotropic": -41.6, "principal_values": [-66.5, -29.7, -28.6]}], "localised_orbitals": [{"eV": 1.74, "spin": "up", "filling": 1.0, "share_on_the_near_atoms": 0.95, "largest_shares": {"Si182": 0.6, "O260": 0.1, "O239": 0.09}}, {"eV": 5.11, "spin": "down", "filling": 0.0, "share_on_the_near_atoms": 0.49, "largest_shares": {"Si182": 0.29}}], "included_correction_for_periodic_images_eV": 0.11, "near_atoms_angstrom": {"Si182": [1.1, 1.64, 0.24], "O250": [-2.21, 0.25, 0.14], "O239": [1.52, 0.91, 1.64], "O260": [2.12, 1.07, -0.87], "O247": [0.63, -0.36, -2.47], "O242": [2.1, -1.51, -0.55], "Si201": [2.03, -0.34, -1.68], "Si184": [-2.07, -0.31, 1.64], "O232": [-0.89, 0.39, 2.49], "Si177": [0.7, 0.22, 2.83], "O262": [-1.87, -1.94, 1.47], "Si180": [-1.22, -2.92, 0.39], "O256": [0.93, -1.37, 2.83], "O225": [-1.76, -2.54, -1.11], "O214": [0.27, -3.2, 0.9], "O254": [1.3, 3.25, 0.44], "O229": [-2.9, 0.39, -2.43], "Si191": [-3.02, -3.62, -1.21], "O245": [-2.11, -4.45, 0.12], "N128": [-1.46, -0.57, -4.93], "Ga140": [-1.9, -2.39, -4.66], "Si178": [-4.39, 3.51, -0.99], "O151": [-3.34, -4.32, -2.57], "N127": [-0.54, -3.67, -4.94], "O154": [-4.56, 3.64, -2.6], "Al144": [-3.79, 3.69, -4.2], "N124": [-3.67, -2.9, -5.03], "N135": [2.95, 4.0, -4.93], "Ga137": [-4.02, -4.66, -4.29], "Ga142": [4.74, 4.5, -4.63], "N126": [-5.45, 3.15, -5.02], "N121": [5.66, -5.17, -4.95]}}, "change of HSE06's formation energy in a cell of twice the area, eV": 0.14, "higher_forms_without_the_electronic_search": {"r²SCAN": [{"eV_higher": 0.14, "net_spin_moment_mu_B": 1, "new_bonds_angstrom": {"Si180–O245": 1.79}, "broken_bonds_angstrom": {"Ga140–O151": 3.17, "Ga142–O154": 3.1}}, {"eV_higher": 0.38, "net_spin_moment_mu_B": 1, "broken_bonds_angstrom": {"Ga140–O151": 3.12, "Ga142–O154": 3.05}}]}}, {"charge": "0", "formation_energy_eV": {"HSE06": 6.15, "HISS": 6.63, "r²SCAN": 6.34}, "in_HSE06": {"net_spin_moment_mu_B": 0, "atoms": [{"atom": "Si180", "bonds_angstrom": {"O214": 1.632, "O225": 1.637, "O262": 1.642}, "bond_angles_degrees": [100.2, 101.1, 108.2], "iao_charge": 1.36, "iao_charge_in_the_clean_stack": 1.82}, {"atom": "Si182", "bonds_angstrom": {"O260": 1.613, "O239": 1.634, "O254": 1.667}, "bond_angles_degrees": [101.0, 103.6, 109.3], "iao_charge": 1.39, "iao_charge_in_the_clean_stack": 1.82}, {"atom": "Ga137", "bonds_angstrom": {"N124": 1.873, "N132": 1.901, "N121": 1.932}, "bond_angles_degrees": [109.0, 113.0, 121.6], "iao_charge": 0.99, "iao_charge_in_the_clean_stack": 0.98}, {"atom": "O151", "bonds_angstrom": {"Si191": 1.622, "Ga140": 1.867}, "bond_angles_degrees": [132.4], "iao_charge": -0.85, "iao_charge_in_the_clean_stack": -0.82}], "distances_across_the_defect_angstrom": {"Si180–Si182": 2.73}, "broken_bonds_angstrom": {"Ga137–O151": 2.58}, "largest_move_of_a_host_atom_angstrom": {"within 5 Å": 0.27, "beyond": 0.3}, "localised_orbitals": [{"eV": 0.5, "spin": "both", "filling": 1.0, "share_on_the_near_atoms": 0.94, "largest_shares": {"Si180": 0.25, "Si182": 0.25, "O239": 0.09, "O260": 0.07}}], "included_correction_for_periodic_images_eV": 0.0, "near_atoms_angstrom": {"Si180": [-0.44, -1.35, 0.2], "Si182": [1.05, 0.93, 0.42], "O262": [-1.66, -1.27, 1.3], "O260": [2.19, 0.92, -0.73], "O239": [1.71, 0.47, 1.84], "O225": [-1.24, -2.0, -1.07], "O247": [0.86, -0.42, -2.48], "O214": [0.5, -2.51, 0.86], "O254": [0.79, 2.55, 0.71], "Si184": [-2.09, 0.18, 1.83], "O250": [-2.58, 0.99, 0.47], "O232": [-0.77, 0.69, 2.68], "Si201": [2.28, -0.38, -1.71], "O242": [2.47, -1.6, -0.68], "Si177": [0.73, 0.12, 3.08], "O229": [-2.76, 0.52, -2.25], "O256": [0.91, -1.49, 3.25], "Si191": [-2.4, -3.15, -1.2], "O151": [-2.52, -3.44, -2.79], "Ga140": [-1.92, -2.5, -4.29], "N124": [-3.67, -2.89, -5.1], "Ga137": [-4.01, -4.64, -4.53], "N132": [-3.24, 5.42, -4.89], "N121": [5.67, -5.23, -4.94]}}, "change of HSE06's formation energy in a cell of twice the area, eV": 0.01, "higher_forms_without_the_electronic_search": {"r²SCAN": [{"eV_higher": 1.28, "net_spin_moment_mu_B": 0, "new_bonds_angstrom": {"Si180–O245": 1.78}, "broken_bonds_angstrom": {"Ga140–O151": 3.15, "Ga142–O154": 3.03}}]}}], "to_add_to_HSE06's_formation_energies_eV": {"with O from amorphous SiO₂ that is in equilibrium with the element Si": -4.29}, "agreement_of_the_functionals": {"formation_energies_of_one_sign": "2 of 3"}, "run_times": ["r²SCAN relaxation in our DFT code, 18 runs (265 to 266 atoms): 43 to 2,750 s each on 16 vCPUs (AMD EPYC, AMD EPYC 9755, Intel Xeon).", "search of the defect's forms with the learned potential PET-MAD, 2 runs (265 atoms): 299 to 476 s each on 16 vCPUs (AMD EPYC).", "r²SCAN single point with a search for lower states in our DFT code, 4 runs (265 to 266 atoms): 146 to 265 s each on 16 vCPUs (AMD EPYC, Intel Xeon).", "r²SCAN rough single points on the proposed forms in our DFT code, 3 runs (265 atoms): 140 to 267 s each on 16 vCPUs (AMD EPYC 9755, Intel Xeon, Intel Xeon 6975P-C).", "relaxations with a learned potential, and not DFT, 6 runs (265 atoms): 9 to 18 s each on one shared H100.", "HSE06 relaxation in our DFT code, 4 runs (266 to 531 atoms): 25 to 110 s each on one H100.", "HSE06 single point with a search for lower states in our DFT code (266 atoms): 35 s on one H200.", "HSE06 relaxation in our DFT code, 3 runs (265 atoms): 337 to 924 s each on 16 vCPUs (AMD EPYC, Intel Xeon).", "HSE06 relaxation in our DFT code (265 atoms): 575 s on 32 vCPUs (Intel Xeon).", "HSE06 single point with a search for lower states in our DFT code, 5 runs (265 atoms): 783 to 4,433 s each on 32 vCPUs (AMD EPYC, Intel Xeon).", "HISS single point with a search for lower states in our DFT code, 3 runs (265 atoms): 617 to 1,337 s each on 32 vCPUs (AMD EPYC, AMD EPYC 9755).", "HISS single point with a search for lower states in our DFT code (266 atoms): 73 s on one H100.", "TASK single point with a search for lower states in our DFT code, 4 runs (265 to 266 atoms): 122 to 1,128 s each on 16 vCPUs (AMD EPYC, Intel Xeon, Intel Xeon Platinum 8259CL).", "HSE06 relaxation in our DFT code (532 atoms): 41 s on one H200."]}